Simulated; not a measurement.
{"formula": "Ba3Mg3In8", "space_group": "Immm", "property": "Bader charges", "method": {"name": "r²SCAN, with Bader's analysis of the density", "program": "our DFT code", "known_error": "In our tests on over 100 crystals, our DFT code's and VASP's mean charges of an element differed by 0.01 e in the median, and by about 0.3 e at most, in perchlorates, where our DFT code's match a calculation with all the electrons."}, "notes": ["Sites are numbered by element in the order of the structure's list, and are given only where an element's atoms differ by 0.05 e or more.", "A Bader charge is not an oxidation state: in a salt it's usually smaller, and in an alloy it also counts how the atoms share the space.", "Our own script averages the atoms' charges, and gives any maximum of the density on a bond between two like atoms of a non-metal or metalloid to those atoms.", "Electrons between the atoms, as in an electride, count as an atom's unless the density has a maximum there."], "structure": {"cell": {"a": 5.034, "b": 10.929, "c": 14.89}, "sites": [["Ba", "2a", 0, 0, 0], ["Ba", "4i", 0, 0, 0.298], ["Mg", "2d", 0.5, 0, 0.5], ["Mg", "4h", 0, 0.1918, 0.5], ["In", "8l", 0, 0.2831, 0.1407], ["In", "8l", 0, 0.3627, 0.3403]], "relaxed_in": "r²SCAN", "starting_structure": "a calculated one from the Alexandria database"}, "values": {"mean_charges_e": {"Ba": 1.16, "Mg": 0.97, "In": -0.8}, "charges_of_unlike_sites_e": {"Ba1": 1.21, "Ba2": 1.14, "Mg1": 1.01, "Mg2": 0.94, "In1": -0.9, "In2": -0.69}, "mean_basin_volumes_Å3": {"Ba": 28.9, "Mg": 14.7, "In": 34.9}}, "ground_state": {"method": "r²SCAN", "program": "our DFT code", "energy_above_hull_meV_per_atom": 30, "magnetic_order": "none"}, "run_times": {"this_property": ["Our DFT code, r²SCAN single point with Bader charges (14 atoms, 288 k-points): 16 s on 16 vCPUs (AMD EPYC)."]}}